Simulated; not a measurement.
{"formula": "TiPd6Sn", "space_group": "P4/mmm", "property": "band gap", "method": {"name": "HSE06, without phonons or spin–orbit coupling", "program": "dft", "known_error": "In our tests HSE06 closed several narrow gaps, of up to 0.3 eV, and an optical one of 0.75 eV. A zero can also be false where the real crystal has a lower symmetry."}, "structure": {"cell": {"a": 3.952, "c": 7.877}, "sites": [["Ti", "1a", 0, 0, 0], ["Pd", "1c", 0.5, 0.5, 0], ["Pd", "1d", 0.5, 0.5, 0.5], ["Pd", "4i", 0, 0.5, 0.2394], ["Sn", "1b", 0, 0, 0.5]], "relaxed_in": "r²SCAN", "starting_structure": "a calculated one from the Alexandria database"}, "values": {"band_gap_eV": 0.0, "band_gap_with_spin_orbit_eV": null}, "ground_state": {"method": "r²SCAN", "program": "dft", "energy_above_hull_meV_per_atom": 0, "band_gap_eV": 0.0, "band_gap_with_spin_orbit_eV": 0.0, "magnetic_order": "none"}, "notes_on_the_results": {"notes": ["HSE06 with spin–orbit coupling wasn't run, since so plain a metal would have no gap with it either."]}, "run_times": {"this_property": ["HSE06 single point with band energies (8 atoms, 128 k-points, bands at 3 k-points): 19 s on 16 vCPUs (AMD EPYC)."]}}